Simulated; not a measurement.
{"formula": "Ti2TaCo", "space_group": "P4/mmm", "property": "relaxed structure and formation energy", "method": {"name": "r²SCAN", "program": "dft", "known_error": "On magnetic metals in our tests, it missed measured formation enthalpies by 0.08 eV per atom and volumes by 2% on average. Its competing phases and elements may have used any of our builds. Put on one zero, their energies agreed within 0.13 meV per atom in nine of ten, but about one magnetic run in fifty ended in another state."}, "notes": ["A learned potential took the relaxation's first steps, and DFT finished it. No distortion of lower symmetry was looked for, except any that an order of spins or orbitals brings, so the crystal may be unstable against one.", "The values with spin–orbit coupling rest on a further run, with no atom moved and the spins started along c. All the others leave it out.", "The hull is built from a list of measured and predicted phases of these elements, in the same method. Most of those were relaxed by a learned potential and then loosely by DFT, which in a few left the potential's cell as it was.", "In our tests the cohesive energies of 22 transition metals missed by 0.4 eV per atom on average, and a compound carries its elements' errors in proportion.", "The states at the Fermi level are averaged over about 0.1 eV.", "The formation energy is relative to ω-Ti (lower in r²SCAN than its usual form), bcc Ta and ferromagnetic fcc Co (lower in r²SCAN than its usual form).", "Our list of phases has no other structure of this formula, so none was compared.", "r²SCAN puts the magnetic metals Cr, Fe and Co too low in energy beside many of their compounds, so one that has been made can seem unstable, most of all where that element is among its competing phases. In our tests, the formation energies of CoSb, Co₂P, Zr₂Co, HfCo₂, FeGe, FeSi and Cr₃Si lay about 0.1 to 0.2 eV per atom above measured ones, but those of Pt's alloys with Cr or Fe (CrPt₃, FePt, FePt₃ and Fe₃Pt) lay about as far below.", "r²SCAN can give a metal moments that are too large, or that the real one lacks, and can choose the wrong order."], "caution": "Some of these results are doubtful; see the notes after them.", "values": {"formation_energy_eV_per_atom": -0.166, "energy_above_hull_meV_per_atom": 41, "cohesive_energy_eV_per_atom": 5.68, "band_gap_eV": 0.0, "states_at_fermi_level_per_eV_per_atom": 0.83, "unenhanced_sommerfeld_coefficient_mJ_per_K2_per_mol_of_atoms": 1.96, "density_g_per_cm3": 9.02, "volume_Å3_per_atom": 15.45, "magnetic_order": "ferromagnetic", "kind_of_order_is_decided_in_this_method": false, "net_moment_μB_per_formula_unit": 0.77, "formation_energy_with_spin_orbit_eV_per_atom": -0.171, "band_gap_with_spin_orbit_eV": 0.0, "states_at_fermi_level_with_spin_orbit_per_eV_per_atom": 0.82, "dimensions_of_bonding": 3, "is_polar": false, "nearest_neighbours_Å": {"Ti–Co": 2.59, "Ti–Ta": 2.89}, "neighbours": {"Ti": "4 Co at 2.59 Å, 4 Ta at 2.89 Å and 5 Ti (4 at 2.98 and 1 at 3.01 Å)", "Ta": "8 Ti at 2.89 Å and 4 Ta at 2.98 Å [cuboctahedron]", "Co": "8 Ti at 2.59 Å and 4 Co at 2.98 Å"}, "shortest_distances_of_other_pairs_Å": {"Ta–Co": 3.48}, "lowest_mixture_of_other_formulas": [{"formula": "TiCo", "space_group": "Pm-3m", "share_of_atoms": 0.5, "formation_energy_eV_per_atom": -0.408, "structure_is_from": "the Materials Project"}, {"formula": "Ta", "space_group": "P-42_1m", "share_of_atoms": 0.25, "formation_energy_eV_per_atom": -0.01, "lies_below_the_elements_reference": true, "structure_is_from": "the Materials Project"}, {"formula": "Ti", "share_of_atoms": 0.25}], "energy_above_that_mixture_meV_per_atom": 41}, "structure": {"cell": {"a": 2.979, "c": 6.966}, "sites": [["Ti", "2g", 0, 0, 0.2838], ["Ta", "1c", 0.5, 0.5, 0], ["Co", "1d", 0.5, 0.5, 0.5]], "relaxed_in": "r²SCAN", "before_relaxation": {"source": "a calculated one from the Alexandria database", "space_group": "P4/mmm", "cell": {"a": 3.02, "c": 6.733}, "sites": [["Ti", "2g", 0, 0, 0.2821], ["Ta", "1c", 0.5, 0.5, 0], ["Co", "1d", 0.5, 0.5, 0.5]]}}, "notes_on_the_results": {"notes": ["The magnetic order is undecided, since the lowest states are too close to rank with confidence."]}, "run_times": {"relaxation_and_ground_state": ["The learned potential PET-OMat, first guess at the structure, which DFT may not use (4 atoms): 10 s on 4 vCPUs (AMD EPYC).", "r²SCAN single point, 11 runs: from 6 s (4 atoms, 144 k-points, spin-polarised) to 29 s (8 atoms, 384 k-points, spin-polarised, light settings) on 4 vCPUs (AMD EPYC), summing to 2.7 min.", "r²SCAN single point, 5 runs (spin-polarised): from 16 s (16 atoms, 196 k-points, light settings) to 51 s (16 atoms, 968 k-points) on 16 vCPUs (AMD EPYC), summing to 2.2 min.", "r²SCAN relaxation (4 atoms, 600 k-points, spin-polarised, 7 steps): 23 s on 4 vCPUs (AMD EPYC).", "r²SCAN relaxation, 3 runs (spin-polarised, 6 steps): from 25 s (4 atoms, 3,388 k-points) to 59 s (8 atoms, 1,936 k-points) on 16 vCPUs (AMD EPYC), summing to 2.0 min.", "r²SCAN single point with band energies (4 atoms, 3,872 k-points, bands at 325 k-points, spin-polarised): 14 s on 16 vCPUs (AMD EPYC).", "r²SCAN single point with density of states (4 atoms, 2,250 k-points, spin-polarised): 31 s on 4 vCPUs (AMD EPYC).", "r²SCAN+SOC single point with density of states (4 atoms, 2,250 k-points): 25 s on 16 vCPUs (AMD EPYC).", "Together these used 93 vCPU-minutes."]}}